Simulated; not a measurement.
{"material": "amorphous Ba₀.₈La₀.₂O₁.₁ on 4H-SiC", "family": "amorphous insulators on GaN and silicon carbide", "design": {"channel": "4H-SiC", "host": "Ba", "guest": "La", "share": 0.2, "nitrogen": 0}, "what": "one periodic stack of amorphous Ba₀.₈La₀.₂O₁.₁ and 4H-SiC(0001), with two interfaces", "formula": "Ba32La8C120H24O56Si120", "method": "Quenched from the melt with the learned potential PET-MAD, and partly relaxed in r²SCAN with the channel's inner planes held. The barriers use this stack's line-up, HSE06 edges for the channel, and dielectric-dependent PBE0 edges for the vibrating glass. The channel is two mirrored halves, whose backs are capped with hydrogen and face each other across a gap.", "check_against_measurements": {"summary": "Barriers for holes were compared with 18 photoemission values from three groups, mostly of simple oxides on GaN. A change of insulator within one group's values was 0.63 eV off, against 1.03 eV for predicting no change, but among the metal oxides alone it was hardly better than predicting no change. Barriers for electrons failed the same check (1.6 eV off, no better than no change), and oxynitrides, the interface's own dipole and the other properties are unchecked.", "properties": {"barrier for holes": {"bar": "missed, with an error in a change of 0.63 eV, where 0.5 was allowed and predicting no change gives 1.03", "least_change_taken_as_resolved": "0.65 eV"}}, "failed": {"barrier for electrons": "an error in a change of 1.63 eV, against a bar of 0.50 and 1.60 for predicting no change"}}, "known_limit": "Against 12 measured cases on GaN and SiC, ten of this method's conduction edges were within about 0.8 eV, as often high as low. MgO's was about 3 eV too low, and that of an oxide of Al and Ti 1.5 eV too high. So a change in the barrier for electrons between insulators was no better than predicting none.", "caveats": ["By our own rule, a cell is partly crystallised if its cations' strongest Bragg peak is over half a perfect crystal's. Glassy ones have 0.15 to 0.4 of it, and some lie between.", "The hybrid's gaps of these glasses can miss those of real films by about 2 eV either way. Silica's is 9.9 eV against a measured 8.9 (Afanas'ev and Stesmans, 2000), and MgO's barriers on GaN are 2.3 eV for holes and 0.1 for electrons, against a measured 1.2 and 2.8 (Supardan and colleagues, 2019)."], "quench_ps": 14.1, "partly_crystallised": false, "strongest_bragg_peak_of_the_cations": 0.407, "barriers_ev": {"electrons": -0.423, "holes": 1.491}, "r2scan_gap_at_one_k_point_ev": 0.95, "largest_force_left_ev_angstrom": 0.094, "structure_from_learned_potential": {"lattice_angstrom": [[9.228, 5.328, 0.0], [-9.228, 5.328, 0.0], [0.0, 0.0, 53.086]], "sites_fractional": [["Si", 0.0063, 0.5032, 0.5188], ["Si", 0.1625, 0.8364, 0.5177], ["Si", 0.001, 0.0066, 0.5176], ["Si", 0.1821, 0.3385, 0.5171], ["Si", 0.3367, 0.6723, 0.5169], ["Si", 0.3309, 0.1665, 0.5077], ["Si", 0.5005, 0.5046, 0.5078], ["Si", 0.669, 0.8376, 0.5183], ["Si", 0.5006, 0.0009, 0.518], ["Si", 0.6615, 0.3312, 0.5176], ["Si", 0.8304, 0.6609, 0.5182], ["Si", 0.8357, 0.1724, 0.5184], ["C", 0.1688, 0.6719, 0.5052], ["C", 0.3334, 0.0004, 0.5044], ["C", 0.1665, 0.1684, 0.5031], ["C", 0.3354, 0.5064, 0.5029], ["C", 0.5028, 0.8367, 0.505], ["C", 0.4989, 0.3355, 0.5032], ["C", 0.6693, 0.6698, 0.5045], ["C", 0.8337, 0.0036, 0.5054], ["C", 0.6659, 0.1681, 0.5052], ["C", 0.8333, 0.4967, 0.5057], ["C", 0.9958, 0.8339, 0.5056], ["C", 0.0089, 0.3366, 0.5062], ["Si", 0.1663, 0.6675, 0.4696], ["Si", 0.3331, 0.9986, 0.4683], ["Si", 0.1648, 0.1664, 0.4678], ["Si", 0.3324, 0.5015, 0.4677], ["Si", 0.5011, 0.8347, 0.4694], ["Si", 0.5008, 0.3337, 0.4671], ["Si", 0.6683, 0.6687, 0.4683], ["Si", 0.8328, 0.0007, 0.4697], ["Si", 0.6675, 0.1668, 0.4696], ["Si", 0.8344, 0.4992, 0.4698], ["Si", 0.9987, 0.8326, 0.4697], ["Si", 0.0012, 0.3339, 0.47], ["C", 0.1667, 0.5, 0.457], ["C", 0.3333, 0.8333, 0.457], ["C", 0.1667, 1.0, 0.457], ["C", 0.3333, 0.3333, 0.457], ["C", 0.5, 0.6667, 0.457], ["C", 0.5, 0.1667, 0.457], ["C", 0.6667, 0.5, 0.457], ["C", 0.8333, 0.8333, 0.457], ["C", 0.6667, 1.0, 0.457], ["C", 0.8333, 0.3333, 0.457], ["C", 0.0, 0.6667, 0.457], ["C", 0.0, 0.1667, 0.457], ["Si", 0.1667, 0.5, 0.4214], ["Si", 0.3333, 0.8333, 0.4214], ["Si", 0.1667, 1.0, 0.4214], ["Si", 0.3333, 0.3333, 0.4214], ["Si", 0.5, 0.6667, 0.4214], ["Si", 0.5, 0.1667, 0.4214], ["Si", 0.6667, 0.5, 0.4214], ["Si", 0.8333, 0.8333, 0.4214], ["Si", 0.6667, 1.0, 0.4214], ["Si", 0.8333, 0.3333, 0.4214], ["Si", 0.0, 0.6667, 0.4214], ["Si", 0.0, 0.1667, 0.4214], ["C", 0.1667, 0.6667, 0.4095], ["C", 0.3333, 0.0, 0.4095], ["C", 0.1667, 0.1667, 0.4095], ["C", 0.3333, 0.5, 0.4095], ["C", 0.5, 0.8333, 0.4095], ["C", 0.5, 0.3333, 0.4095], ["C", 0.6667, 0.6667, 0.4095], ["C", 0.8333, 0.0, 0.4095], ["C", 0.6667, 0.1667, 0.4095], ["C", 0.8333, 0.5, 0.4095], ["C", 0.0, 0.8333, 0.4095], ["C", 0.0, 0.3333, 0.4095], ["Si", 0.1667, 0.6667, 0.3739], ["Si", 0.3333, 0.0, 0.3739], ["Si", 0.1667, 0.1667, 0.3739], ["Si", 0.3333, 0.5, 0.3739], ["Si", 0.5, 0.8333, 0.3739], ["Si", 0.5, 0.3333, 0.3739], ["Si", 0.6667, 0.6667, 0.3739], ["Si", 0.8333, 0.0, 0.3739], ["Si", 0.6667, 0.1667, 0.3739], ["Si", 0.8333, 0.5, 0.3739], ["Si", 0.0, 0.8333, 0.3739], ["Si", 0.0, 0.3333, 0.3739], ["C", 1.0, 0.5, 0.3622], ["C", 0.1667, 0.8333, 0.3622], ["C", 0.0, 0.0, 0.3622], ["C", 0.1667, 0.3333, 0.3622], ["C", 0.3333, 0.6667, 0.3622], ["C", 0.3333, 0.1667, 0.3622], ["C", 0.5, 0.5, 0.3622], ["C", 0.6667, 0.8333, 0.3622], ["C", 0.5, 1.0, 0.3622], ["C", 0.6667, 0.3333, 0.3622], ["C", 0.8333, 0.6667, 0.3622], ["C", 0.8333, 0.1667, 0.3622], ["Si", 1.0, 0.5, 0.3265], ["Si", 0.1667, 0.8333, 0.3265], ["Si", 0.0, 0.0, 0.3265], ["Si", 0.1667, 0.3333, 0.3265], ["Si", 0.3333, 0.6667, 0.3265], ["Si", 0.3333, 0.1667, 0.3265], ["Si", 0.5, 0.5, 0.3265], ["Si", 0.6667, 0.8333, 0.3265], ["Si", 0.5, 1.0, 0.3265], ["Si", 0.6667, 0.3333, 0.3265], ["Si", 0.8333, 0.6667, 0.3265], ["Si", 0.8333, 0.1667, 0.3265], ["C", 0.1667, 0.6667, 0.3146], ["C", 0.3333, 0.0, 0.3146], ["C", 0.1667, 0.1667, 0.3146], ["C", 0.3333, 0.5, 0.3146], ["C", 0.5, 0.8333, 0.3146], ["C", 0.5, 0.3333, 0.3146], ["C", 0.6667, 0.6667, 0.3146], ["C", 0.8333, 0.0, 0.3146], ["C", 0.6667, 0.1667, 0.3146], ["C", 0.8333, 0.5, 0.3146], ["C", 0.0, 0.8333, 0.3146], ["C", 0.0, 0.3333, 0.3146], ["H", 0.1667, 0.6667, 0.2945], ["H", 0.3333, 0.0, 0.2945], ["H", 0.1667, 0.1667, 0.2945], ["H", 0.3333, 0.5, 0.2945], ["H", 0.5, 0.8333, 0.2945], ["H", 0.5, 0.3333, 0.2945], ["H", 0.6667, 0.6667, 0.2945], ["H", 0.8333, 0.0, 0.2945], ["H", 0.6667, 0.1667, 0.2945], ["H", 0.8333, 0.5, 0.2945], ["H", 0.0, 0.8333, 0.2945], ["H", 0.0, 0.3333, 0.2945], ["Si", 0.0032, 0.4957, 0.9994], ["Si", 0.1611, 0.8323, 0.9986], ["Si", 0.0024, 0.0049, 0.9971], ["Si", 0.1708, 0.3385, 0.9997], ["Si", 0.3336, 0.669, 0.0106], ["Si", 0.3378, 0.1739, 0.9976], ["Si", 0.5026, 0.5104, 0.0], ["Si", 0.6634, 0.8356, 0.999], ["Si", 0.4875, 0.9933, 0.9984], ["Si", 0.6698, 0.3417, 0.9975], ["Si", 0.833, 0.6747, 0.9995], ["Si", 0.8323, 0.1661, 0.9987], ["C", 0.1649, 0.6674, 0.0121], ["C", 0.3283, 0.0013, 0.0108], ["C", 0.1692, 0.1701, 0.0105], ["C", 0.3345, 0.5022, 0.0136], ["C", 0.5001, 0.8371, 0.013], ["C", 0.5029, 0.3402, 0.0107], ["C", 0.6672, 0.6723, 0.0122], ["C", 0.8333, 0.0006, 0.0107], ["C", 0.6616, 0.1665, 0.0095], ["C", 0.8377, 0.5047, 0.0105], ["C", 0.0002, 0.8383, 0.0113], ["C", 0.9999, 0.3314, 0.0119], ["Si", 0.1647, 0.6669, 0.0484], ["Si", 0.3322, 0.0012, 0.0466], ["Si", 0.1665, 0.1663, 0.0465], ["Si", 0.3336, 0.4987, 0.0489], ["Si", 0.5019, 0.8357, 0.0486], ["Si", 0.5009, 0.3342, 0.0466], ["Si", 0.6675, 0.6678, 0.0474], ["Si", 0.8342, 0.0, 0.0466], ["Si", 0.6654, 0.1671, 0.0462], ["Si", 0.8335, 0.5002, 0.0466], ["Si", 0.0002, 0.8353, 0.0468], ["Si", 0.9992, 0.332, 0.0472], ["C", 0.1667, 0.5, 0.0592], ["C", 0.3333, 0.8333, 0.0592], ["C", 0.1667, 1.0, 0.0592], ["C", 0.3333, 0.3333, 0.0592], ["C", 0.5, 0.6667, 0.0592], ["C", 0.5, 0.1667, 0.0592], ["C", 0.6667, 0.5, 0.0592], ["C", 0.8333, 0.8333, 0.0592], ["C", 0.6667, 1.0, 0.0592], ["C", 0.8333, 0.3333, 0.0592], ["C", 0.0, 0.6667, 0.0592], ["C", 0.0, 0.1667, 0.0592], ["Si", 0.1667, 0.5, 0.0949], ["Si", 0.3333, 0.8333, 0.0949], ["Si", 0.1667, 1.0, 0.0949], ["Si", 0.3333, 0.3333, 0.0949], ["Si", 0.5, 0.6667, 0.0949], ["Si", 0.5, 0.1667, 0.0949], ["Si", 0.6667, 0.5, 0.0949], ["Si", 0.8333, 0.8333, 0.0949], ["Si", 0.6667, 1.0, 0.0949], ["Si", 0.8333, 0.3333, 0.0949], ["Si", 0.0, 0.6667, 0.0949], ["Si", 0.0, 0.1667, 0.0949], ["C", 0.1667, 0.6667, 0.1067], ["C", 0.3333, 0.0, 0.1067], ["C", 0.1667, 0.1667, 0.1067], ["C", 0.3333, 0.5, 0.1067], ["C", 0.5, 0.8333, 0.1067], ["C", 0.5, 0.3333, 0.1067], ["C", 0.6667, 0.6667, 0.1067], ["C", 0.8333, 0.0, 0.1067], ["C", 0.6667, 0.1667, 0.1067], ["C", 0.8333, 0.5, 0.1067], ["C", 0.0, 0.8333, 0.1067], ["C", 0.0, 0.3333, 0.1067], ["Si", 0.1667, 0.6667, 0.1423], ["Si", 0.3333, 0.0, 0.1423], ["Si", 0.1667, 0.1667, 0.1423], ["Si", 0.3333, 0.5, 0.1423], ["Si", 0.5, 0.8333, 0.1423], ["Si", 0.5, 0.3333, 0.1423], ["Si", 0.6667, 0.6667, 0.1423], ["Si", 0.8333, 0.0, 0.1423], ["Si", 0.6667, 0.1667, 0.1423], ["Si", 0.8333, 0.5, 0.1423], ["Si", 0.0, 0.8333, 0.1423], ["Si", 0.0, 0.3333, 0.1423], ["C", 1.0, 0.5, 0.154], ["C", 0.1667, 0.8333, 0.154], ["C", 0.0, 0.0, 0.154], ["C", 0.1667, 0.3333, 0.154], ["C", 0.3333, 0.6667, 0.154], ["C", 0.3333, 0.1667, 0.154], ["C", 0.5, 0.5, 0.154], ["C", 0.6667, 0.8333, 0.154], ["C", 0.5, 1.0, 0.154], ["C", 0.6667, 0.3333, 0.154], ["C", 0.8333, 0.6667, 0.154], ["C", 0.8333, 0.1667, 0.154], ["Si", 1.0, 0.5, 0.1897], ["Si", 0.1667, 0.8333, 0.1897], ["Si", 0.0, 0.0, 0.1897], ["Si", 0.1667, 0.3333, 0.1897], ["Si", 0.3333, 0.6667, 0.1897], ["Si", 0.3333, 0.1667, 0.1897], ["Si", 0.5, 0.5, 0.1897], ["Si", 0.6667, 0.8333, 0.1897], ["Si", 0.5, 1.0, 0.1897], ["Si", 0.6667, 0.3333, 0.1897], ["Si", 0.8333, 0.6667, 0.1897], ["Si", 0.8333, 0.1667, 0.1897], ["C", 0.1667, 0.6667, 0.2016], ["C", 0.3333, 0.0, 0.2016], ["C", 0.1667, 0.1667, 0.2016], ["C", 0.3333, 0.5, 0.2016], ["C", 0.5, 0.8333, 0.2016], ["C", 0.5, 0.3333, 0.2016], ["C", 0.6667, 0.6667, 0.2016], ["C", 0.8333, 0.0, 0.2016], ["C", 0.6667, 0.1667, 0.2016], ["C", 0.8333, 0.5, 0.2016], ["C", 0.0, 0.8333, 0.2016], ["C", 0.0, 0.3333, 0.2016], ["H", 0.1667, 0.6667, 0.2218], ["H", 0.3333, 0.0, 0.2218], ["H", 0.1667, 0.1667, 0.2218], ["H", 0.3333, 0.5, 0.2218], ["H", 0.5, 0.8333, 0.2218], ["H", 0.5, 0.3333, 0.2218], ["H", 0.6667, 0.6667, 0.2218], ["H", 0.8333, 0.0, 0.2218], ["H", 0.6667, 0.1667, 0.2218], ["H", 0.8333, 0.5, 0.2218], ["H", 0.0, 0.8333, 0.2218], ["H", 0.0, 0.3333, 0.2218], ["Ba", 0.8054, 0.4413, 0.5805], ["La", 0.8111, 0.4472, 0.7536], ["O", 0.6653, 0.8651, 0.722], ["O", 0.5789, 0.3207, 0.7336], ["O", 0.3544, 0.1857, 0.9668], ["Ba", 0.1414, 0.101, 0.6332], ["O", 0.1035, 0.554, 0.7953], ["O", 0.7335, 0.3689, 0.7949], ["Ba", 0.5199, 0.0546, 0.8772], ["Ba", 0.6603, 0.0057, 0.5819], ["O", 0.1655, 0.8543, 0.5479], ["Ba", 0.5398, 0.3986, 0.6324], ["Ba", 0.0562, 0.2838, 0.579], ["O", 0.8487, 0.6747, 0.7434], ["O", 0.6688, 0.8259, 0.5485], ["O", 0.8361, 0.1675, 0.9683], ["Ba", 0.7863, 0.8466, 0.9359], ["O", 0.8331, 0.183, 0.5485], ["Ba", 0.1391, 0.7915, 0.8169], ["La", 0.4381, 0.9867, 0.6369], ["Ba", 0.739, 0.8507, 0.6446], ["Ba", 0.9316, 0.8479, 0.5794], ["O", 0.4948, 0.534, 0.9701], ["O", 0.451, 0.2336, 0.9026], ["Ba", 0.3234, 0.6482, 0.9506], ["Ba", 0.5767, 0.6261, 0.756], ["O", 0.0985, 0.3603, 0.8524], ["La", 0.9112, 0.3886, 0.8244], ["O", 0.6148, 0.3204, 0.5467], ["O", 0.9753, 0.8954, 0.6672], ["Ba", 0.6353, 0.1319, 0.9415], ["O", 0.7144, 0.0376, 0.9027], ["O", 0.6366, 0.8343, 0.9691], ["O", 0.5519, 0.1755, 0.6058], ["Ba", 0.7092, 0.5189, 0.8719], ["O", 0.8067, 0.6419, 0.5481], ["Ba", 0.1819, 0.6206, 0.8756], ["Ba", 0.2247, 0.9529, 0.6919], ["Ba", 0.4276, 0.3712, 0.6992], ["O", 0.3231, 0.3694, 0.6066], ["O", 0.142, 0.8032, 0.9685], ["Ba", 0.8919, 0.0933, 0.8691], ["O", 0.3479, 0.993, 0.7891], ["O", 0.903, 0.0334, 0.6088], ["O", 0.1335, 0.689, 0.9169], ["Ba", 0.4896, 0.2712, 0.8141], ["O", 0.7599, 0.6178, 0.6115], ["O", 0.4299, 0.7824, 0.6051], ["O", 0.0085, 0.011, 0.9661], ["O", 0.242, 0.3489, 0.5455], ["Ba", 0.2958, 0.7386, 0.7575], ["La", 0.9345, 0.5969, 0.9431], ["O", 0.8929, 0.3102, 0.7353], ["O", 0.3614, 0.3416, 0.7813], ["Ba", 0.3664, 0.1305, 0.5717], ["O", 0.1976, 0.1405, 0.7266], ["O", 0.4726, 0.7303, 0.7873], ["O", 0.6024, 0.9775, 0.6633], ["O", 0.3502, 0.8458, 0.8453], ["O", 0.8281, 0.688, 0.9691], ["Ba", 0.4426, 0.7402, 0.6935], ["Ba", 0.5475, 0.962, 0.8097], ["O", 0.4802, 0.9938, 0.5479], ["O", 0.0859, 0.1107, 0.9002], ["La", 0.5106, 0.4051, 0.9386], ["Ba", 0.6639, 0.1055, 0.7118], ["La", 0.2255, 0.7276, 0.5781], ["O", 0.7123, 0.1736, 0.8436], ["O", 0.388, 0.9648, 0.7288], ["Ba", 0.1351, 0.3251, 0.7486], ["Ba", 0.3185, 0.5049, 0.8154], ["O", 0.0261, 0.4944, 0.969], ["La", 0.2908, 0.308, 0.8821], ["O", 0.9512, 0.58, 0.8487], ["O", 0.0195, 0.5133, 0.5491], ["La", 0.3706, 0.1439, 0.7539], ["Ba", 0.2888, 0.5673, 0.6342], ["O", 0.4849, 0.5631, 0.6649], ["O", 0.3423, 0.6597, 0.547], ["O", 0.3406, 0.4666, 0.9137], ["Ba", 0.0372, 0.2459, 0.9375], ["O", 0.1998, 0.3694, 0.9702], ["O", 0.3775, 0.1553, 0.662], ["Ba", 0.009, 0.696, 0.6384], ["O", 0.4561, 0.9552, 0.9687], ["O", 0.1888, 0.9117, 0.6073], ["Ba", 0.9037, 0.8929, 0.7176], ["O", 0.4617, 0.4185, 0.8486], ["O", 0.6799, 0.3614, 0.9665], ["Ba", 0.2075, 0.9939, 0.935], ["O", 0.0255, 0.042, 0.547], ["O", 0.3437, 0.538, 0.7286], ["O", 0.2584, 0.7799, 0.6605], ["O", 0.0737, 0.545, 0.605], ["Ba", 0.4941, 0.5712, 0.571], ["O", 0.7342, 0.5735, 0.9168]]}, "structure_after_r2scan": {"lattice_angstrom": [[9.228, 5.328, 0.0], [-9.228, 5.328, 0.0], [0.0, 0.0, 53.086]], "sites_fractional": [["Si", 0.0053, 0.5012, 0.5184], ["Si", 0.1623, 0.832, 0.5181], ["Si", 0.9998, 0.0018, 0.518], ["Si", 0.1798, 0.3356, 0.5171], ["Si", 0.3371, 0.6693, 0.5167], ["Si", 0.3296, 0.1646, 0.5082], ["Si", 0.4993, 0.5016, 0.5072], ["Si", 0.668, 0.8335, 0.518], ["Si", 0.5015, 0.9977, 0.5179], ["Si", 0.6584, 0.3271, 0.5174], ["Si", 0.8273, 0.6556, 0.5181], ["Si", 0.8346, 0.1698, 0.5188], ["C", 0.1688, 0.6692, 0.5052], ["C", 0.333, 0.9986, 0.5051], ["C", 0.1645, 0.165, 0.5034], ["C", 0.334, 0.503, 0.5029], ["C", 0.5025, 0.834, 0.5048], ["C", 0.4979, 0.3329, 0.5027], ["C", 0.6682, 0.6667, 0.5042], ["C", 0.8334, 0.0014, 0.5057], ["C", 0.6657, 0.1657, 0.5053], ["C", 0.8317, 0.4933, 0.5056], ["C", 0.9951, 0.8301, 0.5061], ["C", 0.0068, 0.334, 0.5063], ["Si", 0.1665, 0.6672, 0.4696], ["Si", 0.3328, 0.9985, 0.4685], ["Si", 0.1645, 0.1657, 0.4679], ["Si", 0.3322, 0.5011, 0.4676], ["Si", 0.5012, 0.8344, 0.4695], ["Si", 0.5006, 0.3332, 0.4668], ["Si", 0.6679, 0.6682, 0.4682], ["Si", 0.8327, 0.0003, 0.47], ["Si", 0.6678, 0.1664, 0.4697], ["Si", 0.8341, 0.4983, 0.4698], ["Si", 0.9984, 0.8317, 0.47], ["Si", 0.0009, 0.3333, 0.4701], ["C", 0.1667, 0.5, 0.457], ["C", 0.3333, 0.8333, 0.457], ["C", 0.1667, 1.0, 0.457], ["C", 0.3333, 0.3333, 0.457], ["C", 0.5, 0.6667, 0.457], ["C", 0.5, 0.1667, 0.457], ["C", 0.6667, 0.5, 0.457], ["C", 0.8333, 0.8333, 0.457], ["C", 0.6667, 1.0, 0.457], ["C", 0.8333, 0.3333, 0.457], ["C", 0.0, 0.6667, 0.457], ["C", 0.0, 0.1667, 0.457], ["Si", 0.1667, 0.5, 0.4214], ["Si", 0.3333, 0.8333, 0.4214], ["Si", 0.1667, 1.0, 0.4214], ["Si", 0.3333, 0.3333, 0.4214], ["Si", 0.5, 0.6667, 0.4214], ["Si", 0.5, 0.1667, 0.4214], ["Si", 0.6667, 0.5, 0.4214], ["Si", 0.8333, 0.8333, 0.4214], ["Si", 0.6667, 1.0, 0.4214], ["Si", 0.8333, 0.3333, 0.4214], ["Si", 0.0, 0.6667, 0.4214], ["Si", 0.0, 0.1667, 0.4214], ["C", 0.1667, 0.6667, 0.4095], ["C", 0.3333, 0.0, 0.4095], ["C", 0.1667, 0.1667, 0.4095], ["C", 0.3333, 0.5, 0.4095], ["C", 0.5, 0.8333, 0.4095], ["C", 0.5, 0.3333, 0.4095], ["C", 0.6667, 0.6667, 0.4095], ["C", 0.8333, 0.0, 0.4095], ["C", 0.6667, 0.1667, 0.4095], ["C", 0.8333, 0.5, 0.4095], ["C", 0.0, 0.8333, 0.4095], ["C", 0.0, 0.3333, 0.4095], ["Si", 0.1667, 0.6667, 0.3739], ["Si", 0.3333, 0.0, 0.3739], ["Si", 0.1667, 0.1667, 0.3739], ["Si", 0.3333, 0.5, 0.3739], ["Si", 0.5, 0.8333, 0.3739], ["Si", 0.5, 0.3333, 0.3739], ["Si", 0.6667, 0.6667, 0.3739], ["Si", 0.8333, 0.0, 0.3739], ["Si", 0.6667, 0.1667, 0.3739], ["Si", 0.8333, 0.5, 0.3739], ["Si", 0.0, 0.8333, 0.3739], ["Si", 0.0, 0.3333, 0.3739], ["C", 1.0, 0.5, 0.3622], ["C", 0.1667, 0.8333, 0.3622], ["C", 0.0, 0.0, 0.3622], ["C", 0.1667, 0.3333, 0.3622], ["C", 0.3333, 0.6667, 0.3622], ["C", 0.3333, 0.1667, 0.3622], ["C", 0.5, 0.5, 0.3622], ["C", 0.6667, 0.8333, 0.3622], ["C", 0.5, 1.0, 0.3622], ["C", 0.6667, 0.3333, 0.3622], ["C", 0.8333, 0.6667, 0.3622], ["C", 0.8333, 0.1667, 0.3622], ["Si", 1.0, 0.5, 0.3265], ["Si", 0.1667, 0.8333, 0.3265], ["Si", 0.0, 0.0, 0.3265], ["Si", 0.1667, 0.3333, 0.3265], ["Si", 0.3333, 0.6667, 0.3265], ["Si", 0.3333, 0.1667, 0.3265], ["Si", 0.5, 0.5, 0.3265], ["Si", 0.6667, 0.8333, 0.3265], ["Si", 0.5, 1.0, 0.3265], ["Si", 0.6667, 0.3333, 0.3265], ["Si", 0.8333, 0.6667, 0.3265], ["Si", 0.8333, 0.1667, 0.3265], ["C", 0.1667, 0.6667, 0.3146], ["C", 0.3333, 0.0, 0.3146], ["C", 0.1667, 0.1667, 0.3146], ["C", 0.3333, 0.5, 0.3146], ["C", 0.5, 0.8333, 0.3146], ["C", 0.5, 0.3333, 0.3146], ["C", 0.6667, 0.6667, 0.3146], ["C", 0.8333, 0.0, 0.3146], ["C", 0.6667, 0.1667, 0.3146], ["C", 0.8333, 0.5, 0.3146], ["C", 0.0, 0.8333, 0.3146], ["C", 0.0, 0.3333, 0.3146], ["H", 0.1667, 0.6667, 0.2945], ["H", 0.3333, 0.0, 0.2945], ["H", 0.1667, 0.1667, 0.2945], ["H", 0.3333, 0.5, 0.2945], ["H", 0.5, 0.8333, 0.2945], ["H", 0.5, 0.3333, 0.2945], ["H", 0.6667, 0.6667, 0.2945], ["H", 0.8333, 0.0, 0.2945], ["H", 0.6667, 0.1667, 0.2945], ["H", 0.8333, 0.5, 0.2945], ["H", 0.0, 0.8333, 0.2945], ["H", 0.0, 0.3333, 0.2945], ["Si", 0.0018, 0.4938, 0.0003], ["Si", 0.1603, 0.8289, 0.9993], ["Si", 0.0008, 0.9996, 0.9977], ["Si", 0.1688, 0.3362, 0.0002], ["Si", 0.3336, 0.668, 0.0103], ["Si", 0.3345, 0.1706, 0.9979], ["Si", 0.5031, 0.5078, 0.9997], ["Si", 0.6643, 0.8352, 0.9991], ["Si", 0.4874, 0.993, 0.9986], ["Si", 0.669, 0.3366, 0.9978], ["Si", 0.8325, 0.6697, 0.9998], ["Si", 0.8358, 0.1658, 0.9991], ["C", 0.1648, 0.6654, 0.0126], ["C", 0.3275, 0.9996, 0.0109], ["C", 0.1673, 0.1676, 0.0107], ["C", 0.335, 0.5012, 0.0132], ["C", 0.4999, 0.836, 0.0128], ["C", 0.5019, 0.3372, 0.0104], ["C", 0.6672, 0.6704, 0.0119], ["C", 0.8336, 0.999, 0.011], ["C", 0.663, 0.164, 0.0095], ["C", 0.8356, 0.5009, 0.0109], ["C", 0.9991, 0.8343, 0.0116], ["C", 0.0, 0.3305, 0.0125], ["Si", 0.165, 0.6665, 0.0485], ["Si", 0.3319, 0.0008, 0.0467], ["Si", 0.166, 0.1658, 0.0465], ["Si", 0.3337, 0.4989, 0.0487], ["Si", 0.5015, 0.8352, 0.0485], ["Si", 0.5008, 0.3339, 0.0465], ["Si", 0.6675, 0.6676, 0.0472], ["Si", 0.8341, 0.9995, 0.0466], ["Si", 0.6655, 0.1664, 0.0462], ["Si", 0.8331, 0.4994, 0.0467], ["Si", 0.9999, 0.8345, 0.0469], ["Si", 0.9991, 0.3317, 0.0474], ["C", 0.1667, 0.5, 0.0592], ["C", 0.3333, 0.8333, 0.0592], ["C", 0.1667, 1.0, 0.0592], ["C", 0.3333, 0.3333, 0.0592], ["C", 0.5, 0.6667, 0.0592], ["C", 0.5, 0.1667, 0.0592], ["C", 0.6667, 0.5, 0.0592], ["C", 0.8333, 0.8333, 0.0592], ["C", 0.6667, 1.0, 0.0592], ["C", 0.8333, 0.3333, 0.0592], ["C", 0.0, 0.6667, 0.0592], ["C", 0.0, 0.1667, 0.0592], ["Si", 0.1667, 0.5, 0.0949], ["Si", 0.3333, 0.8333, 0.0949], ["Si", 0.1667, 1.0, 0.0949], ["Si", 0.3333, 0.3333, 0.0949], ["Si", 0.5, 0.6667, 0.0949], ["Si", 0.5, 0.1667, 0.0949], ["Si", 0.6667, 0.5, 0.0949], ["Si", 0.8333, 0.8333, 0.0949], ["Si", 0.6667, 1.0, 0.0949], ["Si", 0.8333, 0.3333, 0.0949], ["Si", 0.0, 0.6667, 0.0949], ["Si", 0.0, 0.1667, 0.0949], ["C", 0.1667, 0.6667, 0.1067], ["C", 0.3333, 0.0, 0.1067], ["C", 0.1667, 0.1667, 0.1067], ["C", 0.3333, 0.5, 0.1067], ["C", 0.5, 0.8333, 0.1067], ["C", 0.5, 0.3333, 0.1067], ["C", 0.6667, 0.6667, 0.1067], ["C", 0.8333, 0.0, 0.1067], ["C", 0.6667, 0.1667, 0.1067], ["C", 0.8333, 0.5, 0.1067], ["C", 0.0, 0.8333, 0.1067], ["C", 0.0, 0.3333, 0.1067], ["Si", 0.1667, 0.6667, 0.1423], ["Si", 0.3333, 0.0, 0.1423], ["Si", 0.1667, 0.1667, 0.1423], ["Si", 0.3333, 0.5, 0.1423], ["Si", 0.5, 0.8333, 0.1423], ["Si", 0.5, 0.3333, 0.1423], ["Si", 0.6667, 0.6667, 0.1423], ["Si", 0.8333, 0.0, 0.1423], ["Si", 0.6667, 0.1667, 0.1423], ["Si", 0.8333, 0.5, 0.1423], ["Si", 0.0, 0.8333, 0.1423], ["Si", 0.0, 0.3333, 0.1423], ["C", 1.0, 0.5, 0.154], ["C", 0.1667, 0.8333, 0.154], ["C", 0.0, 0.0, 0.154], ["C", 0.1667, 0.3333, 0.154], ["C", 0.3333, 0.6667, 0.154], ["C", 0.3333, 0.1667, 0.154], ["C", 0.5, 0.5, 0.154], ["C", 0.6667, 0.8333, 0.154], ["C", 0.5, 1.0, 0.154], ["C", 0.6667, 0.3333, 0.154], ["C", 0.8333, 0.6667, 0.154], ["C", 0.8333, 0.1667, 0.154], ["Si", 1.0, 0.5, 0.1897], ["Si", 0.1667, 0.8333, 0.1897], ["Si", 0.0, 0.0, 0.1897], ["Si", 0.1667, 0.3333, 0.1897], ["Si", 0.3333, 0.6667, 0.1897], ["Si", 0.3333, 0.1667, 0.1897], ["Si", 0.5, 0.5, 0.1897], ["Si", 0.6667, 0.8333, 0.1897], ["Si", 0.5, 1.0, 0.1897], ["Si", 0.6667, 0.3333, 0.1897], ["Si", 0.8333, 0.6667, 0.1897], ["Si", 0.8333, 0.1667, 0.1897], ["C", 0.1667, 0.6667, 0.2016], ["C", 0.3333, 0.0, 0.2016], ["C", 0.1667, 0.1667, 0.2016], ["C", 0.3333, 0.5, 0.2016], ["C", 0.5, 0.8333, 0.2016], ["C", 0.5, 0.3333, 0.2016], ["C", 0.6667, 0.6667, 0.2016], ["C", 0.8333, 0.0, 0.2016], ["C", 0.6667, 0.1667, 0.2016], ["C", 0.8333, 0.5, 0.2016], ["C", 0.0, 0.8333, 0.2016], ["C", 0.0, 0.3333, 0.2016], ["H", 0.1667, 0.6667, 0.2218], ["H", 0.3333, 0.0, 0.2218], ["H", 0.1667, 0.1667, 0.2218], ["H", 0.3333, 0.5, 0.2218], ["H", 0.5, 0.8333, 0.2218], ["H", 0.5, 0.3333, 0.2218], ["H", 0.6667, 0.6667, 0.2218], ["H", 0.8333, 0.0, 0.2218], ["H", 0.6667, 0.1667, 0.2218], ["H", 0.8333, 0.5, 0.2218], ["H", 0.0, 0.8333, 0.2218], ["H", 0.0, 0.3333, 0.2218], ["Ba", 0.8046, 0.4163, 0.5783], ["La", 0.7977, 0.3789, 0.7528], ["O", 0.6479, 0.7894, 0.7239], ["O", 0.5639, 0.2474, 0.7354], ["O", 0.3451, 0.1798, 0.967], ["Ba", 0.1399, 0.0534, 0.6351], ["O", 0.1114, 0.4985, 0.7988], ["O", 0.7417, 0.3198, 0.7955], ["Ba", 0.5164, 0.999, 0.8787], ["Ba", 0.6561, 0.9825, 0.5814], ["O", 0.1668, 0.8437, 0.5486], ["Ba", 0.5363, 0.3527, 0.6314], ["Ba", 0.0537, 0.2457, 0.5797], ["O", 0.8369, 0.6045, 0.7406], ["O", 0.6683, 0.8157, 0.5481], ["O", 0.8507, 0.1713, 0.9687], ["Ba", 0.7797, 0.8198, 0.9362], ["O", 0.8318, 0.1796, 0.5493], ["Ba", 0.1423, 0.7293, 0.8199], ["La", 0.4306, 0.9321, 0.6379], ["Ba", 0.7351, 0.8018, 0.6421], ["Ba", 0.9353, 0.8245, 0.5786], ["O", 0.4977, 0.5281, 0.9694], ["O", 0.4691, 0.2072, 0.9036], ["Ba", 0.3169, 0.6294, 0.9518], ["Ba", 0.5703, 0.5601, 0.755], ["O", 0.1022, 0.2969, 0.8547], ["La", 0.9129, 0.3336, 0.8252], ["O", 0.6051, 0.3115, 0.5464], ["O", 0.9671, 0.8386, 0.6666], ["Ba", 0.6507, 0.1156, 0.942], ["O", 0.7168, 0.9966, 0.9038], ["O", 0.6401, 0.838, 0.9691], ["O", 0.5375, 0.127, 0.607], ["Ba", 0.6997, 0.4395, 0.8746], ["O", 0.7959, 0.6277, 0.5478], ["Ba", 0.1863, 0.5626, 0.8787], ["Ba", 0.2108, 0.8772, 0.6931], ["Ba", 0.4118, 0.2936, 0.6989], ["O", 0.3234, 0.3231, 0.605], ["O", 0.1405, 0.7944, 0.9693], ["Ba", 0.8926, 0.0433, 0.8702], ["O", 0.3502, 0.9268, 0.7913], ["O", 0.9043, 0.9966, 0.6099], ["O", 0.1506, 0.6676, 0.918], ["Ba", 0.4951, 0.2107, 0.814], ["O", 0.7529, 0.5848, 0.6119], ["O", 0.4277, 0.7392, 0.6047], ["O", 0.0056, 0.9977, 0.9668], ["O", 0.2376, 0.3444, 0.5457], ["Ba", 0.2943, 0.6704, 0.7592], ["La", 0.9399, 0.5895, 0.9433], ["O", 0.8795, 0.2374, 0.7363], ["O", 0.3409, 0.26, 0.7824], ["Ba", 0.3633, 0.1071, 0.5722], ["O", 0.1834, 0.0675, 0.727], ["O", 0.4753, 0.6625, 0.7889], ["O", 0.5886, 0.9112, 0.665], ["O", 0.354, 0.7842, 0.848], ["O", 0.8273, 0.6735, 0.9693], ["Ba", 0.4297, 0.6673, 0.6931], ["Ba", 0.5451, 0.8917, 0.812], ["O", 0.4862, 0.9881, 0.5481], ["O", 0.09, 0.0621, 0.9], ["La", 0.5113, 0.3853, 0.9396], ["Ba", 0.6477, 0.0304, 0.7134], ["La", 0.2179, 0.6985, 0.578], ["O", 0.7077, 0.1173, 0.8449], ["O", 0.3733, 0.8918, 0.7301], ["Ba", 0.1236, 0.2529, 0.7486], ["Ba", 0.316, 0.4355, 0.8155], ["O", 0.024, 0.4919, 0.97], ["La", 0.2895, 0.2609, 0.8818], ["O", 0.9518, 0.5154, 0.851], ["O", 0.0181, 0.513, 0.5487], ["La", 0.3538, 0.0693, 0.7551], ["Ba", 0.2821, 0.5162, 0.6325], ["O", 0.4587, 0.4845, 0.6653], ["O", 0.3457, 0.6541, 0.5467], ["O", 0.3245, 0.4226, 0.9123], ["Ba", 0.0501, 0.2115, 0.9383], ["O", 0.1962, 0.3666, 0.9705], ["O", 0.3651, 0.0882, 0.6638], ["Ba", 0.9995, 0.644, 0.638], ["O", 0.4548, 0.9596, 0.9686], ["O", 0.1774, 0.8631, 0.6088], ["Ba", 0.8888, 0.8248, 0.7161], ["O", 0.4632, 0.3566, 0.8484], ["O", 0.6768, 0.3475, 0.9666], ["Ba", 0.2308, 0.9749, 0.9358], ["O", 0.0229, 0.0303, 0.5478], ["O", 0.3312, 0.4701, 0.7301], ["O", 0.2483, 0.717, 0.6604], ["O", 0.0713, 0.5044, 0.6042], ["Ba", 0.495, 0.554, 0.5696], ["O", 0.7323, 0.5478, 0.9166]]}, "definitions": "The barrier for holes is the channel's valence edge less the insulator's, and that for electrons is the insulator's conduction edge less the channel's. By our own rule, the glass's valence edge passes over one filled level for every 20 anions, which in oxides usually puts it 0.2 to 0.7 eV under the highest, and with nitrogen can put it further. Its conduction edge passes over up to as many empty levels that are spread over fewer than ten atoms.", "run_times": ["r²SCAN and HSE06 on the channel's crystal (8 atoms): 8 s on 16 vCPUs (Intel Xeon).", "melt, quench and vibrations of the glass with PET-MAD, 6 runs (84 atoms): 1,101 to 1,841 s each on 4 vCPUs (AMD EPYC).", "r²SCAN relaxation of the glass in the DFT code, 6 runs (84 atoms): 346 to 811 s each on 16 vCPUs (AMD EPYC, Intel Xeon).", "levels of the glass in the DFT code, once with HSE06 and twice with dielectric-dependent PBE0, 6 runs (84 atoms): 245 to 793 s each on 16 vCPUs (AMD EPYC, Intel Xeon).", "melt and quench of the insulator on the channel with PET-MAD, 10 runs (264 atoms): 775 to 1,111 s each on 16 vCPUs (AMD EPYC).", "r²SCAN relaxation of the stack in the DFT code, 10 runs (360 atoms): 279 to 1,041 s each on 16 vCPUs (Intel Xeon)."]}